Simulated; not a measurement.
{"formula": "YGaF6", "space_group": "Fm-3m", "property": "surface energy and band edges", "of": {"face": "(1 1 0)", "termination": "2 F, with YGaF2 at 1.33 Å beneath it as cut"}, "method": {"name": "r²SCAN on a slab, with HSE06 for the band edges that are marked so", "program": "dft", "known_error": "In our tests on ten faces, ionisation energies were on average 0.4 eV off in HSE06 and 0.8 in r²SCAN, and up to 1.1 and 1.7 too low (MgO), and seven faces' affinities 0.3 and 0.4 eV off on average, and up to 0.9 and 1.2; the surface energy is untested."}, "notes": ["The band edges are the crystal's own, and leave out the face's states in the gap.", "The cut breaks 8.6 Y–F (2.17 Å) bonds per nm², for the two new faces together.", "The slab is bare and stoichiometric. A learned potential (PET-OMat) chose its cut and starting positions, from which r²SCAN relaxed it, with its middle held. A reconstruction may have been missed.", "The remaining notes are on the crystal's structure and ground state.", "The gap of a halide in r²SCAN is typically 25 to 35% too narrow, by our tests."], "caution": "Some of these results are doubtful; see the notes after them.", "values": {"surface_energy_J_per_m2": 1.31, "ionisation_energy_eV": 10.68, "electron_affinity_eV": 3.06, "ionisation_energy_hse06_eV": 11.84, "electron_affinity_hse06_eV": 2.81, "gap_at_face_eV": 4.36, "filled_surface_states_above_valence_top_eV": 2.92, "empty_surface_states_below_conduction_bottom_eV": 0.33, "tensile_surface_stress_averaged_over_directions_N_per_m": -0.3, "outer_atoms_move_out_from_slab_middle_A": {"F": -0.09}}, "structure": {"cell": {"a": 8.111}, "sites": [["Y", "4a", 0, 0, 0], ["Ga", "4b", 0.5, 0.5, 0.5], ["F", "24e", 0.2675, 0, 0]], "relaxed_in": "r²SCAN", "starting_structure": "a calculated one from the Alexandria database", "slab": {"atoms": 48, "thickness_A": 17.2, "surface_cell": {"a": 5.74, "b": 8.11, "gamma": 90.0}}}, "ground_state": {"method": "r²SCAN", "program": "dft", "energy_above_hull_meV_per_atom": 43, "magnetic_order": "none"}, "notes_on_the_results": {"notes": ["The gap is wider than any in our tests, so the band edges may be off by more than in those.", "The surface stress isn't converged with thickness: a thinner slab gives 0.2 N/m.", "Another cut of this face gives 1.24 J/m²."]}, "run_times": {"this_property": ["The learned potential PET-OMat, first guess at the structure, which DFT may not use (8 atoms): 8 s on 4 vCPUs (Intel Xeon).", "The learned potential PET-OMat, screening and relaxations of candidate slabs, 3 runs (at most 128 atoms): from 2.0 min (1 face) to 8.5 min (7 faces) on 16 vCPUs, summing to 13 min.", "r²SCAN relaxation in a fixed cell, 2 runs (24 atoms, 9 k-points, cell with vacuum): 17 s (4 steps) and 21 s (5 steps) on 4 vCPUs (Intel Xeon).", "r²SCAN relaxation in a fixed cell, 8 runs (cell with vacuum): from 10 s (40 atoms, 9 k-points, 5 steps) to 2.7 min (80 atoms, 6 k-points, 12 steps) on 16 vCPUs (Intel Xeon), summing to 5.1 min.", "r²SCAN single point, 13 runs: from 4 s (8 atoms, 108 k-points) to 31 s (40 atoms, 16 k-points, cell with vacuum) on 4 vCPUs, summing to 3.7 min.", "r²SCAN single point, 5 runs (12 k-points, cell with vacuum): from 12 s (48 atoms) to 51 s (80 atoms) on 16 vCPUs, summing to 2.6 min.", "r²SCAN single point with band energies, 5 runs (cell with vacuum): from 18 s (40 atoms, 16 k-points, bands at 17 k-points) to 71 s (80 atoms, 12 k-points, bands at 22 k-points) on 16 vCPUs, summing to 2.7 min.", "r²SCAN single point with band energies (8 atoms, 4×4×4 k-mesh, bands at 1 k-point): 3 s on 4 vCPUs (AMD EPYC).", "HSE06 single point (8 atoms, 4×4×4 k-mesh): 7 s on 16 vCPUs (AMD EPYC).", "HSE06 single point, 4 runs (cell with vacuum): from 10 s (24 atoms, 9 k-points) to 39 s (32 atoms, 6 k-points) on 16 vCPUs, summing to 99 s.", "Together these used 7.0 vCPU-hours.", "These runs were for 5 cuts of its faces together."]}}